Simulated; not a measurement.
{"series": "Ti in the voids of amorphous equal alloys of Ru", "what_changes": "the other metal", "about": "These values are gathered from the members' own records, and the series may have further members that aren't given here. A pair of members is compared in the methods that have both. The methods disagree on it if two put it in opposite orders, each by more than any stated margin, and it's otherwise too close to tell if one is within that margin. Signs are counted likewise. A percentage is null where the mean size is within the margin. Agreement between methods doesn't show that they're right.", "quantities": [{"quantity": "the mean solution energy of an extra atom that was put into a void, against its element, in eV", "methods_and_checks": ["Plane-wave PAW DFT, on paths that a learned potential proposed, in cells of 100 to 120 atoms that learned potentials quenched. The other methods are single points on them, and PBEsol's and RPBE's are scaled to their own volumes. This missed its check. In 16 scored cases in glasses of metals alone, the main method's mean barrier was on average 48% from the measured activation energy of diffusion (Hahn et al., 1987; Dörner and Mehrer, 1991; Sharma et al., 1994; Faupel et al., 2003; Rigoni et al., 2024), and too low in all, where our mark was 20%. So these single hops' barriers and rates shouldn't be taken for those of long-range diffusion. Changes between guests in one glass were off by a mean of 0.18 eV, or 65% of their measured size, and 8 of the 8 over 0.3 eV had the right sign. Ag's mean barrier in CuZr was 32% over a doubtful measurement that we had set aside beforehand. No solution energy was checked. Sites differ, so in nitrides and carbides a case's mean solution energy has a standard error of about 0.24 eV (34% of its typical size), and its mean barrier one of 0.23 eV (18%). In other hosts those are 0.16 eV (26%) and 0.18 eV (16%)."], "members": [{"member": "amorphous Ru₅₀Ti₅₀", "note": "In 4 of 6 places it took a host atom's site.", "r²SCAN": -0.47, "PBEsol": -0.53, "RPBE": -0.45}, {"member": "amorphous Ru₅₀Zr₅₀", "note": "In 2 of 6 places it took a host atom's site. Its record has doubts on 1 of 6 places.", "PBEsol": -0.21}]}, {"quantity": "the mean barrier of the lowest single hop that was found from where it came to rest, in eV", "methods_and_checks": ["Plane-wave PAW DFT, on paths that a learned potential proposed, in cells of 100 to 120 atoms that learned potentials quenched. The other methods are single points on them, and PBEsol's and RPBE's are scaled to their own volumes. This missed its check. In 16 scored cases in glasses of metals alone, the main method's mean barrier was on average 48% from the measured activation energy of diffusion (Hahn et al., 1987; Dörner and Mehrer, 1991; Sharma et al., 1994; Faupel et al., 2003; Rigoni et al., 2024), and too low in all, where our mark was 20%. So these single hops' barriers and rates shouldn't be taken for those of long-range diffusion. Changes between guests in one glass were off by a mean of 0.18 eV, or 65% of their measured size, and 8 of the 8 over 0.3 eV had the right sign. Ag's mean barrier in CuZr was 32% over a doubtful measurement that we had set aside beforehand. No solution energy was checked. Sites differ, so in nitrides and carbides a case's mean solution energy has a standard error of about 0.24 eV (34% of its typical size), and its mean barrier one of 0.23 eV (18%). In other hosts those are 0.16 eV (26%) and 0.18 eV (16%)."], "members": [{"member": "amorphous Ru₅₀Ti₅₀", "note": "In 4 of 6 places it took a host atom's site.", "r²SCAN": 1.29, "PBEsol": 1.23, "RPBE": 1.21}, {"member": "amorphous Ru₅₀Zr₅₀", "note": "In 2 of 6 places it took a host atom's site. Its record has doubts on 1 of 6 places.", "r²SCAN": 1.14, "PBEsol": 1.23, "RPBE": 1.11}], "agreement": {"margin": 0.05, "all methods": {"on_each_member's_sign": {"agree": 2, "disagree": 0}, "on_each_pair's_order": {"agree": 0, "disagree": 0, "too_close_to_tell": 1}}, "PBEsol against r²SCAN": {"on_each_member's_sign": {"agree": 2, "disagree": 0}, "on_each_pair's_order": {"agree": 0, "disagree": 0, "too_close_to_tell": 1}, "mean_difference": 0.015, "mean_absolute_difference_as_percent_of_the_mean_size": 6.2, "mean_absolute_difference_in_changes_between_members_as_percent_of_their_mean_size": 100.0}, "RPBE against r²SCAN": {"on_each_member's_sign": {"agree": 2, "disagree": 0}, "on_each_pair's_order": {"agree": 1, "disagree": 0}, "mean_difference": -0.055, "mean_absolute_difference_as_percent_of_the_mean_size": 4.5, "mean_absolute_difference_in_changes_between_members_as_percent_of_their_mean_size": 33.3}}}, {"quantity": "the mean energy at that hop's top, against the guest's element, in eV", "methods_and_checks": ["Plane-wave PAW DFT, on paths that a learned potential proposed, in cells of 100 to 120 atoms that learned potentials quenched. The other methods are single points on them, and PBEsol's and RPBE's are scaled to their own volumes. This missed its check. In 16 scored cases in glasses of metals alone, the main method's mean barrier was on average 48% from the measured activation energy of diffusion (Hahn et al., 1987; Dörner and Mehrer, 1991; Sharma et al., 1994; Faupel et al., 2003; Rigoni et al., 2024), and too low in all, where our mark was 20%. So these single hops' barriers and rates shouldn't be taken for those of long-range diffusion. Changes between guests in one glass were off by a mean of 0.18 eV, or 65% of their measured size, and 8 of the 8 over 0.3 eV had the right sign. Ag's mean barrier in CuZr was 32% over a doubtful measurement that we had set aside beforehand. No solution energy was checked. Sites differ, so in nitrides and carbides a case's mean solution energy has a standard error of about 0.24 eV (34% of its typical size), and its mean barrier one of 0.23 eV (18%). In other hosts those are 0.16 eV (26%) and 0.18 eV (16%)."], "members": [{"member": "amorphous Ru₅₀Ti₅₀", "note": "In 4 of 6 places it took a host atom's site.", "r²SCAN": 0.82, "PBEsol": 0.7, "RPBE": 0.76}, {"member": "amorphous Ru₅₀Zr₅₀", "note": "In 2 of 6 places it took a host atom's site. Its record has doubts on 1 of 6 places.", "r²SCAN": 1.05, "PBEsol": 1.02, "RPBE": 1.02}], "agreement": {"margin": 0.05, "all methods": {"on_each_member's_sign": {"agree": 2, "disagree": 0}, "on_each_pair's_order": {"agree": 1, "disagree": 0}}, "PBEsol against r²SCAN": {"on_each_member's_sign": {"agree": 2, "disagree": 0}, "on_each_pair's_order": {"agree": 1, "disagree": 0}, "mean_difference": -0.075, "mean_absolute_difference_as_percent_of_the_mean_size": 8.0, "mean_absolute_difference_in_changes_between_members_as_percent_of_their_mean_size": 39.1}, "RPBE against r²SCAN": {"on_each_member's_sign": {"agree": 2, "disagree": 0}, "on_each_pair's_order": {"agree": 1, "disagree": 0}, "mean_difference": -0.045, "mean_absolute_difference_as_percent_of_the_mean_size": 4.8, "mean_absolute_difference_in_changes_between_members_as_percent_of_their_mean_size": 13.0}}}]}